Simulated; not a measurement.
{"formula": "La10MgTi7O30", "space_group": "P3", "property": "orbital make-up of the electronic states", "method": {"name": "r²SCAN, with Löwdin's projections of the states", "program": "our DFT code", "known_error": "In our tests on 61 crystals, our DFT code and VASP agreed within 0.05 eV on a centre and 1 point on a share nine times in ten, but another choice of orbitals often changes a share by 10 to 60% of itself, and typically moves a centre by 0.1 eV, or by 0.3 for an early metal's d and 0.7 for a metal's p."}, "notes": ["Our DFT code projects the states on free atoms' orbitals, made orthogonal by Löwdin's method, and our own script averages over energy, so counts and shares are approximate.", "A shell's centre is the mean energy of the middle 80% of its filled states, over all its element's atoms, and its marks are the means around their 10% and 90% points. Its count includes its share of the bonds, so a formally empty shell has one too.", "What a shell has below the lowest energy that is counted, as in the 2s bands of N, O and F, is left out, so its count can be short.", "Energies are from the valence-band top, and states are counted down to −12 eV. A shell may have gaps between its marks, so its centre is a mean and needn't be a level. Weight in a distant band can pull a mark far out, and the centre too.", "The shares of the highest filled and the lowest empty state are means over any states that are degenerate with them. Those within 0.3 eV can differ, since a flatter band nearby can outweigh that state.", "The rest of the states lies in shells that aren't named, such as most elements' outer s, or in no orbital, as between the atoms. Most metals' empty p shells aren't projected on, so their neighbours' counts and shares take in part of that weight.", "The d shell of La is wide enough to take in part of the neighbours' states, so its weight in the filled states can be too high.", "The f shell of La is empty in the free atom, so its count is mixed in from other states, and its weight in the filled states depends much on the projection.", "r²SCAN puts the empty f levels of La too low, so their share of the lowest empty states can be too high.", "The remaining notes are on the crystal's structure and ground state.", "The gap in r²SCAN is typically 20 to 30% too narrow, by our tests."], "values": {"filled_shells": {"La 5d": {"electrons_per_atom": 1.1, "centre_eV": -2.7, "lower_mark_eV": -4.0, "upper_mark_eV": -1.0}, "La 4f": {"electrons_per_atom": 0.2, "centre_eV": -1.76, "lower_mark_eV": -3.4, "upper_mark_eV": -0.6}, "Ti 3d": {"electrons_per_atom": 1.9, "centre_eV": -3.16, "lower_mark_eV": -4.3, "upper_mark_eV": -1.6}, "O 2p": {"electrons_per_atom": 4.8, "centre_eV": -2.16, "lower_mark_eV": -3.9, "upper_mark_eV": -0.6}}, "shares_within_0.3_eV_of_the_valence_band_top_percent": {"O 2p": 92, "La 5d": 3, "La 4f": 1, "Ti 3d": 1, "the rest": 3}, "shares_within_0.3_eV_of_the_conduction_band_bottom_percent": {"Ti 3d": 80, "O 2p": 12, "La 4f": 3, "La 5d": 3, "the rest": 2}, "shares_of_the_highest_filled_state_percent": {"O 2p": 91, "La 5d": 3, "La 4f": 1, "Ti 3d": 1, "the rest": 3}, "shares_of_the_lowest_empty_state_percent": {"Ti 3d": 81, "O 2p": 12, "La 5d": 3, "La 4f": 1, "the rest": 3}}, "structure": {"cell": {"a": 5.571, "c": 22.079}, "sites": [["La", "1a", 0, 0, 0], ["La", "1a", 0, 0, 0.1788], ["La", "1a", 0, 0, 0.4845], ["La", "1a", 0, 0, 0.6727], ["La", "1b", "1/3", "2/3", 0.0781], ["La", "1b", "1/3", "2/3", 0.3892], ["La", "1b", "1/3", "2/3", 0.5634], ["La", "1b", "1/3", "2/3", 0.8919], ["La", "1c", "2/3", "1/3", 0.2877], ["La", "1c", "2/3", "1/3", 0.7829], ["Mg", "1a", 0, 0, 0.3332], ["Ti", "1a", 0, 0, 0.8358], ["Ti", "1b", "1/3", "2/3", 0.234], ["Ti", "1b", "1/3", "2/3", 0.7298], ["Ti", "1c", "2/3", "1/3", 0.1246], ["Ti", "1c", "2/3", "1/3", 0.4386], ["Ti", "1c", "2/3", "1/3", 0.622], ["Ti", "1c", "2/3", "1/3", 0.9438], ["O", "3d", 0.0046, 0.5688, 0.9787], ["O", "3d", 0.0072, 0.4306, 0.4802], ["O", "3d", 0.1063, 0.3413, 0.2794], ["O", "3d", 0.1084, 0.7747, 0.7837], ["O", "3d", 0.3278, 0.095, 0.0852], ["O", "3d", 0.3292, 0.2307, 0.5876], ["O", "3d", 0.3346, 0.1097, 0.8808], ["O", "3d", 0.3456, 0.2387, 0.3835], ["O", "3d", 0.4374, 0.4387, 0.1801], ["O", "3d", 0.4438, 0.0019, 0.6864]], "relaxed_in": "r²SCAN", "starting_structure": "a calculated one from the Materials Project"}, "ground_state": {"method": "r²SCAN", "program": "our DFT code", "energy_above_hull_meV_per_atom": 16, "magnetic_order": "none"}, "run_times": {"this_property": ["Our DFT code, r²SCAN single point with density of states (48 atoms, 75 k-points, 432-point k-mesh for the density of states): 7.4 min on 16 vCPUs (Intel Xeon)."]}}